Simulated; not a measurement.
{"formula": "Tl4V2O7", "space_group": "P-3m1", "property": "surface energy and band edges", "of": {"face": "(0 0 0 1)", "termination": "Tl, with 3 O at 0.93 Å beneath it as cut"}, "method": {"name": "r²SCAN on a slab, with HSE06 for the band edges that are marked so", "program": "dft", "known_error": "In our tests on ten faces, ionisation energies were on average 0.4 eV off in HSE06 and 0.8 in r²SCAN, and up to 1.1 and 1.7 too low (MgO), and seven faces' affinities 0.3 and 0.4 eV off on average, and up to 0.9 and 1.2; the surface energy is untested."}, "notes": ["The cut breaks 19.5 Tl–O (2.82 Å) bonds per nm², for the two new faces together.", "The slab is bare and stoichiometric. A learned potential (PET-OMat) chose its cut and starting positions, from which r²SCAN relaxed it, with its middle held. A reconstruction may have been missed.", "The remaining notes are on the crystal's structure and ground state.", "In our tests on thirteen oxides of pentavalent V, the gap in r²SCAN was from 13% narrower than the measured one to 30% wider, and more often wider.", "With spin–orbit coupling a gap in r²SCAN is usually too narrow, so it needn't be nearer the real one than the gap without."], "values": {"surface_energy_J_per_m2": 0.21, "ionisation_energy_eV": 5.25, "electron_affinity_eV": 2.6, "ionisation_energy_hse06_eV": 5.4, "electron_affinity_hse06_eV": 2.16, "gap_at_face_eV": 2.66, "tensile_surface_stress_averaged_over_directions_N_per_m": 0.5, "outer_atoms_move_out_from_slab_middle_A": {"Tl": 0.2}}, "structure": {"cell": {"a": 5.955, "c": 7.734}, "sites": [["Tl", "2d", "1/3", "2/3", 0.0873], ["Tl", "2d", "1/3", "2/3", 0.5778], ["V", "2c", 0, 0, 0.2327], ["O", "1a", 0, 0, 0], ["O", "6i", 0.1556, 0.8444, 0.3014]], "relaxed_in": "r²SCAN", "starting_structure": "a measured one from the Crystallography Open Database", "slab": {"atoms": 39, "thickness_A": 23.2, "surface_cell": {"a": 5.96, "b": 5.96, "gamma": 120.0}}}, "ground_state": {"method": "r²SCAN", "program": "dft", "energy_above_hull_meV_per_atom": 0, "magnetic_order": "none"}, "notes_on_the_results": {"notes": ["The values leave out spin–orbit coupling, which takes the crystal's gap from 2.66 to 2.48 eV, and can move both band edges."]}, "run_times": {"this_property": ["The learned potential PET-OMat, first guess at the structure, which DFT may not use (13 atoms): 12 s on 4 vCPUs (AMD EPYC).", "The learned potential PET-OMat, screening and relaxations of candidate slabs, 3 runs (at most 128 atoms): from 1.7 min (1 face) to 10 min (12 faces) on 16 vCPUs (AMD EPYC), summing to 15 min.", "r²SCAN relaxation in a fixed cell, 6 runs (9 k-points, cell with vacuum): from 9 s (26 atoms, 5 steps) to 43 s (65 atoms, 7 steps) on 16 vCPUs, summing to 2.5 min.", "r²SCAN single point, 7 runs: from 7 s (13 atoms, 4×4×4 k-mesh) to 26 s (26 atoms, 12 k-points, cell with vacuum) on 4 vCPUs (AMD EPYC), summing to 2.0 min.", "r²SCAN single point, 5 runs (cell with vacuum): from 14 s (39 atoms, 9 k-points) to 31 s (65 atoms, 16 k-points) on 16 vCPUs (AMD EPYC), summing to 1.7 min.", "r²SCAN single point with band energies, 3 runs (cell with vacuum): from 27 s (39 atoms, 12 k-points, bands at 22 k-points) to 61 s (65 atoms, 16 k-points, bands at 18 k-points) on 16 vCPUs (AMD EPYC), summing to 2.2 min.", "r²SCAN single point with band energies (13 atoms, 36 k-points, bands at 1 k-point): 5 s on 4 vCPUs (AMD EPYC).", "HSE06 single point with band energies (13 atoms, 36 k-points, bands at 1 k-point): 13 s on 16 vCPUs (AMD EPYC).", "HSE06 single point, 3 runs (cell with vacuum): from 30 s (26 atoms, 6 k-points) to 69 s (39 atoms, 9 k-points) on 16 vCPUs (AMD EPYC), summing to 2.2 min.", "Together these used 6.6 vCPU-hours.", "These runs were for 3 cuts of its faces together."]}}